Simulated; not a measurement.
{"formula": "Li(O2)4", "space_group": "R-3m", "property": "magnetic ground state among collinear orders", "method": {"name": "r²SCAN", "program": "dft", "known_error": "On oxides and halides that come out as metals without a U in our tests, it told rightly whether a magnet has a net moment or is an antiferromagnet in 25 of 44, and gave moments to 32 of 38 that have no magnetic order. Its competing phases and elements may have used one too. Put on one zero, their energies agreed within 0.13 meV per atom in nine of ten, but about one magnetic run in fifty ended in another state."}, "notes": ["The moments are spins alone, and a site's is that within a sphere whose radius is about 0.4 of its atom's shortest bond.", "A label such as O2 counts that element's sites, in the structure's order.", "r²SCAN can give a metal moments that are too large, or that the real one lacks, and can choose the wrong order."], "caution": "Some of these results are doubtful; see the notes after them.", "values": {"magnetic_order": "ferrimagnetic", "kind_of_order_is_decided_in_this_method": false, "net_moment_μB_per_formula_unit": 3.0, "magnetisation_T": 0.32, "site_moments_μB": {"O2": 0.49, "O1": -0.53}, "spin_polarisation_at_fermi_level_percent": -100, "whole_band_gap_of_the_insulating_spin_eV": 2.15, "list_of_orders": [{"order": "the ground state's order (spins opposed in none of the O2–O2 pairs at 2.87 Å, all of the O1–O2 pairs at 2.88 Å and none of the O2–O2 pairs at 3.05 Å)", "energy_meV_per_magnetic_atom": -48}, {"order": "spins opposed in none of the O2–O2 pairs at 2.87 Å, all of the O1–O2 pairs at 2.88 Å and all of the O2–O2 pairs at 3.05 Å", "energy_meV_per_magnetic_atom": -47}, {"order": "spins opposed in 2/3 of the O2–O2 pairs at 2.87 Å, 2/3 of the O1–O2 pairs at 2.88 Å and 1/3 of the O2–O2 pairs at 3.05 Å", "energy_meV_per_magnetic_atom": -23}, {"order": "parallel spins", "energy_meV_per_magnetic_atom": 0}]}, "structure": {"cell": {"a": 5.764, "c": 11.387}, "sites": [["Li", "3a", 0, 0, 0], ["O", "6c", 0, 0, 0.4472], ["O", "18h", 0.1661, 0.8339, 0.7789]], "relaxed_in": "r²SCAN", "starting_structure": "a calculated one from the Materials Project"}, "ground_state": {"method": "r²SCAN", "program": "dft", "energy_above_hull_meV_per_atom": 56}, "notes_on_the_results": {"notes": ["By their coarse meshes of k-points, the list's energies can be several meV off.", "The polarisation is averaged over about 0.1 eV, and is negative since it favours the minority spin.", "The crystal's relaxation began in space group Cm with 9 atoms in the primitive cell, and ended within 0.03 Å of the higher symmetry of space group R-3m.", "The magnetic order is undecided, since the lowest states are too close to rank with confidence. One of them has opposed spins and no net moment, and the values are for another. Spins are parallel out to 1.24 Å, and opposed in all of the O1–O2 pairs at 2.88 Å and in none of the O2–O2 pairs at 2.89 Å.", "This is the lowest state found from 29 collinear starts. The list's distances and energies, per O, are from rougher runs with fewer k-points, on one structure close to the final one. With the two compared states relaxed and with the full k-points, this state lies 16.5 meV per O below the state that parallel spins led to. Some spins of a parallel start turned over by themselves, so there is no relaxed parallel state to compare with. The list leaves out further states, from −23 up.", "It is a half-metal, with its gap in the majority spin. The crystal's O₂ or O₃ groups have unpaired electrons, which r²SCAN spreads into a band. The superoxides of K, Rb and Cs are really insulators (Kováčik et al., 2012, arXiv:1206.1423), and this crystal may well be one too."]}}